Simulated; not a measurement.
{"formula": "Rb3K3PuI8", "space_group": "R-3m", "property": "magnetic ground state among collinear orders", "method": {"name": "r²SCAN+U (U = 1 eV on Pu)", "program": "dft", "known_error": "Our tests don't give its error for the magnetic order of a compound of Np or Pu, and it can choose the wrong order, or give one to a crystal that really has none."}, "notes": ["The moments are spins alone, and a site's is that within a sphere whose radius is about 0.4 of its atom's shortest bond.", "The values with spin–orbit coupling rest on a further run, with no atom moved and the spins started along c. All the others leave it out. A small change in an actinide's spin doesn't show that the coupling matters little.", "In our tests, r²SCAN+U put plutonium's dihalides, Pu₂Cl₅ and Pu₂Br₅ 40 to 110 meV per atom below mixtures of the metal and the trihalide. That is doubtful, since a study of the phase diagram of Pu and PuCl₃ found no lower chloride (Los Alamos report LADC-5728).", "The moments on plutonium are the spins alone, without the orbital moment, which opposes the spin and is usually as large or larger. The real moments on plutonium, and their order, may be quite different, or they may vanish. With five 5f electrons plutonium's real moment is about 1 μB at most, and with six it is zero, so a larger spin here doesn't mean a larger real moment.", "The ground state's two gaps alone don't show whether spin–orbit coupling has inverted the bands.", "With spin–orbit coupling a gap in r²SCAN+U is usually too narrow, unless the bands are inverted, so it needn't be nearer the real one than the gap without."], "caution": "Some of these results are doubtful; see the notes after them.", "structure": {"cell": {"a": 10.108, "c": 25.462}, "sites": [["Rb", "9d", 0.5, 0, 0.5], ["K", "9e", 0.5, 0, 0], ["Pu", "3a", 0, 0, 0], ["I", "6c", 0, 0, 0.2541], ["I", "18h", 0.1541, 0.8459, 0.0734]], "relaxed_in": "r²SCAN+U (U = 1 eV on Pu)", "starting_structure": "a calculated one from the Alexandria database"}, "values": {"magnetic_order": "ferromagnetic", "kind_of_order_is_decided_in_this_method": false, "net_moment_μB_per_formula_unit": 6.0, "magnetisation_T": 0.093, "site_moments_μB": {"Pu": 5.71}, "with_spin_orbit": {"sizes_of_spin_moments_μB": {"Pu": 5.55}, "net_spin_moment_μB_per_formula_unit": 5.87}, "without_it_on_the_same_k_points": {"sizes_of_spin_moments_μB": {"Pu": 5.71}, "net_spin_moment_μB_per_formula_unit": 6.0}, "list_of_orders": [{"order": "spins opposed in none of the Pu–Pu pairs at 10.10 Å and all at 10.28 Å", "energy_meV_per_magnetic_atom": -0.1}, {"order": "spins opposed in half of the Pu–Pu pairs at 10.10 Å and none at 10.28 Å", "energy_meV_per_magnetic_atom": -0.1}, {"order": "spins opposed in half of the Pu–Pu pairs at 10.10 Å and all at 10.28 Å", "energy_meV_per_magnetic_atom": 0.0}, {"order": "spins opposed in all of the Pu–Pu pairs at 10.10 Å and all at 10.28 Å", "energy_meV_per_magnetic_atom": 0.0}, {"order": "parallel spins", "energy_meV_per_magnetic_atom": 0}]}, "ground_state": {"method": "r²SCAN+U", "program": "dft", "energy_above_hull_meV_per_atom": 2}, "notes_on_the_results": {"notes": ["By their coarse meshes of k-points, the list's energies can be several meV off.", "The magnetic order is undecided, since the lowest states are too close to rank with confidence. One of them has opposed spins and no net moment, and the values are for another. The spins lie 10.1 Å or more apart and hardly couple, so they would be paramagnetic at all but the lowest temperatures.", "This is the lowest state found from six collinear starts. The list's distances and energies, per Pu, are from rougher runs with fewer k-points, on the structure relaxed from parallel spins. With the full k-points, and relaxed only where that promised a gain, the best other state lies 0.1 meV per Pu higher. In the rougher runs, an opposed order at 0.0 meV per Pu has a gap in r²SCAN+U that is 0.05 eV wider than parallel spins'. The list leaves out further states, from 0.0 up.", "An order of the f orbitals strains the crystal by up to 0.2%, which is averaged out in the structure that is given.", "The electrons with a U may settle in several states, and this is the lowest that a search found in this cell. The orbitals with a U have less symmetry than the starting structure, and the atoms were free to follow. A run that starts from free atoms' orbitals, with high parallel spins, ends instead in a metal. That lies 28 meV per atom above the lowest state that a search of the orbitals finds, with both on a starting guess that a learned potential had relaxed and DFT hadn't."]}}